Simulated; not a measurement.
{"formula": "Ca2CuSn2", "space_group": "C2/m", "property": "Bader charges", "method": {"name": "r²SCAN, with Bader's analysis of the density", "program": "our DFT code", "known_error": "In our tests on over 100 crystals, our DFT code's and VASP's mean charges of an element differed by 0.01 e in the median, and by about 0.3 e at most, in perchlorates, where our DFT code's match a calculation with all the electrons."}, "notes": ["Sites are numbered by element in the order of the structure's list, and are given only where an element's atoms differ by 0.05 e or more.", "A Bader charge is not an oxidation state: in a salt it's usually smaller, and in an alloy it also counts how the atoms share the space.", "Our own script averages the atoms' charges, and gives any maximum of the density on a bond between two like atoms of a non-metal or metalloid to those atoms.", "Electrons between the atoms, as in an electride, count as an atom's unless the density has a maximum there.", "The values leave out spin–orbit coupling."], "values": {"mean_charges_e": {"Ca": 1.37, "Cu": -0.55, "Sn": -1.09}, "charges_of_unlike_sites_e": {"Sn1": -0.75, "Sn2": -1.44}, "mean_basin_volumes_Å3": {"Ca": 15.3, "Cu": 21.2, "Sn": 37.4}}, "structure": {"cell": {"a": 11.152, "b": 4.603, "c": 11.147, "beta": 117.8}, "sites": [["Ca", "4i", 0.0121, 0, 0.3348], ["Ca", "4i", 0.1853, 0, 0.1082], ["Cu", "4i", 0.2782, 0, 0.6508], ["Sn", "4i", 0.3486, 0, 0.4371], ["Sn", "4i", 0.4837, 0, 0.1227]], "relaxed_in": "r²SCAN", "starting_structure": "a calculated one from the Alexandria database"}, "ground_state": {"method": "r²SCAN", "program": "our DFT code", "energy_above_hull_meV_per_atom": 3, "magnetic_order": "none"}, "run_times": {"this_property": ["Our DFT code, r²SCAN single point with Bader charges (10 atoms, 450 k-points): 18 s on 16 vCPUs (AMD EPYC)."]}}